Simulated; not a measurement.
{"formula": "PuPb3", "space_group": "Pm-3m", "property": "altermagnetism and spin splitting", "method": {"name": "r²SCAN", "program": "dft", "known_error": "Its classing of a given order agreed with a second analysis for all 137 antiferromagnets in our tests, so it is as sure as the calculated order and structure."}, "notes": ["These values belong to the calculated collinear order, which may well not be the real one, and another order would have others.", "The values leave out spin–orbit coupling.", "The remaining notes are on the crystal's structure and ground state.", "A partly filled 5f shell has several states in r²SCAN, and a calculation can end in one that is up to 0.1 eV per atom above the lowest, with another gap and another ranking of the magnetic orders. In our tests, r²SCAN's volumes for metals with moments on plutonium ran from 6% too small to 10% too large.", "The moments on plutonium are the spins alone, without the orbital moment, which opposes the spin and is usually as large or larger. The real moments on plutonium, and their order, may be quite different, and in many such metals they vanish. With five 5f electrons plutonium's real moment is about 1 μB at most, and with six it is zero, so a larger spin here doesn't mean a larger real moment.", "DFT can miss strong correlation in the 5f bands of plutonium, so the real states at the Fermi level may be quite different.", "r²SCAN can give a metal moments that are too large, or that the real one lacks, and can choose the wrong order."], "structure": {"cell": {"a": 4.863}, "sites": [["Pu", "1a", 0, 0, 0], ["Pb", "3c", 0, 0.5, 0.5]], "relaxed_in": "r²SCAN", "starting_structure": "a measured one from the Crystallography Open Database"}, "values": {"is_altermagnet": false, "largest_spin_moment_within_a_sphere_μB": 5.41}, "ground_state": {"method": "r²SCAN", "program": "dft", "energy_above_hull_meV_per_atom": 0, "magnetic_order": "antiferromagnetic"}, "notes_on_the_results": {"notes": ["In the calculated order, spins are opposed in 1/3 of the Pu–Pu pairs at 4.86 Å and in 2/3 at 6.88 Å. The real crystal's pattern can be another.", "It isn't an altermagnet, since a translation takes one spin's atoms to the other's, which makes the two spins' bands the same at every k-point. None of the orders that were searched is one."]}}